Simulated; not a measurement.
{"formula": "BaV2O6", "space_group": "C222", "property": "electronic permittivity and Born charges", "method": {"name": "HSE06 perturbation theory, with the ions held, on the structure from r²SCAN", "program": "dft", "known_error": "In our tests of HSE06 on 19 crystals without moments, the electronic permittivity was typically 2% from the measured one, and at worst 35% too low."}, "notes": ["The indices and the reflectance, at normal incidence, hold well below the gap and above the vibrations, and the polarisability is by Clausius and Mossotti's relation. A single permittivity is a mean over directions, and the single index and the reflectance follow from the mean electronic permittivity. The principal indices are listed lowest first, and the birefringence is their spread.", "Tensors have x along a and y in the plane of a and b, and a Born tensor is that of the atom at its site's listed position, with a row for each direction of the field. An element's sites are numbered in the structure's order.", "The structure's stability wasn't tested in HSE06.", "The remaining notes are on the crystal's structure and ground state.", "In our tests on thirteen oxides of pentavalent V, the gap in r²SCAN was from 13% narrower than the measured one to 30% wider, and more often wider."], "caution": "The crystal's structure or ground state is in some doubt; see the notes after the results.", "values": {"electronic_permittivity": 3.42, "refractive_index": 1.85, "principal_refractive_indices": [1.812, 1.845, 1.89], "birefringence": 0.078, "reflectance_below_the_gap": 0.089, "electronic_polarisability_Å3_per_formula_unit": 15.1, "electronic_permittivity_tensor": [[3.57, 0, 0], [0, 3.41, 0], [0, 0, 3.28]], "born_charges_e": [{"site": "Ba1", "mean": 2.72, "tensor": [[3.39, 0, 0], [0, 2.54, 0], [0, 0, 2.22]]}, {"site": "Ba2", "mean": 3.19, "tensor": [[3.12, 0, 0.37], [0, 3.01, 0], [-0.56, 0, 3.44]]}, {"site": "V1", "mean": 4.05, "tensor": [[3.79, -0.28, 0], [0.22, 4.69, 0], [0, 0, 3.69]]}, {"site": "V2", "mean": 4.2, "tensor": [[4.78, -0.55, -0.19], [-0.98, 4.09, 0.45], [-0.24, 0.12, 3.74]]}, {"site": "O1", "mean": -2.54, "tensor": [[-4.71, 2.56, 0], [2.88, -2.27, 0], [0, 0, -0.63]]}, {"site": "O2", "mean": -1.65, "tensor": [[-2.17, -0.35, -1.08], [-0.41, -1.09, -0.33], [-1.22, -0.35, -1.68]]}, {"site": "O3", "mean": -1.79, "tensor": [[-2.61, 0.97, -0.15], [1.03, -1.57, 0.26], [-0.18, 0.22, -1.19]]}, {"site": "O4", "mean": -1.59, "tensor": [[-0.96, -0.09, 0.03], [-0.05, -1.97, 1.07], [0.13, 1.03, -1.84]]}, {"site": "O5", "mean": -2.21, "tensor": [[-0.98, 0.52, 0.77], [0.48, -2.81, -2.1], [0.59, -1.83, -2.83]]}]}, "structure": {"cell": {"a": 8.479, "b": 12.665, "c": 7.929}, "sites": [["Ba", "2a", 0, 0, 0], ["Ba", "4h", 0, 0.1638, 0.5], ["V", "4k", 0.25, 0.25, 0.9345], ["V", "8l", 0.176, 0.4265, 0.2599], ["O", "4j", 0, 0.5, 0.2469], ["O", "8l", 0.094, 0.2257, 0.8178], ["O", "8l", 0.1671, 0.0009, 0.7005], ["O", "8l", 0.1686, 0.3401, 0.4122], ["O", "8l", 0.2242, 0.3668, 0.0613]], "relaxed_in": "r²SCAN", "starting_structure": "a calculated one from the Materials Project"}, "ground_state": {"method": "r²SCAN", "program": "dft", "energy_above_hull_meV_per_atom": 0, "magnetic_order": "none"}, "notes_on_the_results": {"notes": ["The remaining notes are on the crystal's structure and ground state.", "Only estimates put some other structures of this formula higher, so one may still be lower. They rest partly on a stored DFT result in the DFT code's r²SCAN+rVV10, shifted by a fit to the scale of the DFT code's r²SCAN, and partly on a structure that a learned potential relaxed, and DFT didn't."]}, "run_times": {"this_property": ["HSE06 single point (27 atoms, 8 k-points): 47 s on 16 vCPUs (AMD EPYC).", "HSE06 DFPT permittivity and Born charges with their ground state (27 atoms, 8 k-points): 6.8 min on 16 vCPUs (AMD EPYC).", "Together these used 2.0 vCPU-hours."]}}